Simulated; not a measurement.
{"formula": "RbTiP2O7", "space_group": "P2_1/c", "property": "orbital make-up of the electronic states", "method": {"name": "r²SCAN+U (U = 1.4 eV on Ti), with Löwdin's projections of the states", "program": "our DFT code", "known_error": "In our tests on eleven compounds of Cr to Ni, VASP's U, which acts on other orbitals than our DFT code's, gave the d states 1 to 9 points more of the valence edge, in one made the lowest empty state another band's, and moved the d states' centre up by up to 0.4 eV and the anion's p down by up to 0.6 in the five where those were compared, while another choice of orbitals often changes a share by 10 to 60% of itself."}, "notes": ["Our DFT code projects the states on free atoms' orbitals, made orthogonal by Löwdin's method, and our own script averages over energy, so counts and shares are approximate.", "A shell's centre is the mean energy of the middle 80% of its filled states, over all its element's atoms, and its marks are the means around their 10% and 90% points. Its count includes its share of the bonds, so a formally empty shell has one too.", "What a shell has below the lowest energy that is counted, as in the 2s bands of N, O and F, is left out, so its count can be short.", "Energies are from the valence-band top, and states are counted down to −12 eV, or −17 for Rb 4p. A shell may have gaps between its marks, so its centre is a mean and needn't be a level. Weight in a distant band can pull a mark far out, and the centre too.", "The U lowers the filled states of the shell that it acts on and raises the empty ones, so these figures depend on its size.", "The shares of the highest filled and the lowest empty state are means over any states that are degenerate with them. Those within 0.3 eV can differ, since a flatter band nearby can outweigh that state.", "The rest of the states lies in shells that aren't named, such as most elements' outer s, or in no orbital, as between the atoms. Most metals' empty p shells aren't projected on, so their neighbours' counts and shares take in part of that weight.", "These states are calculated without spin–orbit coupling, which would split Rb 4p.", "The remaining notes are on the crystal's structure and ground state.", "r²SCAN+U can choose the wrong magnetic order, or give one to a crystal that really has none.", "A U can give moments to a compound with one d electron that really has none, as it does the metal SrVO₃, and VO₂, whose ions really pair."], "caution": "The crystal's structure or ground state is in some doubt; see the notes after the results.", "values": {"filled_shells": {"Rb 4p": {"electrons_per_atom": 6.0, "centre_eV": -10.79, "lower_mark_eV": -10.9, "upper_mark_eV": -10.5}, "Ti 3d": {"electrons_per_atom": 2.0, "centre_eV": -3.25, "lower_mark_eV": -8.2, "upper_mark_eV": 0.0}, "P 3p": {"electrons_per_atom": 1.0, "centre_eV": -7.37, "lower_mark_eV": -8.8, "upper_mark_eV": -4.6}, "O 2p": {"electrons_per_atom": 4.9, "centre_eV": -5.15, "lower_mark_eV": -8.3, "upper_mark_eV": -3.1}}, "shares_within_0.3_eV_of_the_valence_band_top_percent": {"Ti 3d": 84, "O 2p": 12, "P 3p": 1, "the rest": 3}, "shares_within_0.3_eV_of_the_conduction_band_bottom_percent": {"Ti 3d": 87, "O 2p": 8, "P 3p": 2, "the rest": 3}, "shares_of_the_highest_filled_state_percent": {"Ti 3d": 83, "O 2p": 14, "P 3p": 1, "the rest": 2}, "shares_of_the_lowest_empty_state_percent": {"Ti 3d": 89, "O 2p": 5, "P 3p": 4, "the rest": 3}, "other_spins_edge_below_the_valence_band_top_eV": 2.54, "other_spins_edge_above_the_conduction_band_bottom_eV": 0.67, "top_and_bottom_have_opposite_spins": false}, "structure": {"cell": {"a": 7.55, "b": 10.335, "c": 8.282, "beta": 105.6}, "sites": [["Rb", "4e", 0.1879, 0.1825, 0.0538], ["Ti", "4e", 0.2362, 0.6005, 0.2594], ["P", "4e", 0.1328, 0.5976, 0.8287], ["P", "4e", 0.438, 0.6361, 0.687], ["O", "4e", -0.002, 0.5016, 0.2735], ["O", "4e", 0.0832, 0.7333, 0.7603], ["O", "4e", 0.1494, 0.5893, 0.0141], ["O", "4e", 0.3234, 0.6069, 0.5094], ["O", "4e", 0.3335, 0.5624, 0.8075], ["O", "4e", 0.371, 0.0785, 0.7722], ["O", "4e", 0.4469, 0.7209, 0.2312]], "relaxed_in": "r²SCAN+U (U = 1.4 eV on Ti)", "starting_structure": "a calculated one from the Materials Project"}, "ground_state": {"method": "r²SCAN+U", "program": "our DFT code", "energy_above_hull_meV_per_atom": 0, "magnetic_order": "ferromagnetic", "kind_of_order_is_decided_in_this_method": false}, "notes_on_the_results": {"notes": ["The highest energy at which Rb 4p holds most of the states is −10.66 eV, and the next band begins 0.45 eV above that.", "The remaining notes are on the crystal's structure and ground state.", "The magnetic order is undecided, since the lowest states are too close to rank with confidence.", "The gap depends on the order: in r²SCAN+U and on the same k-points, another state, with opposed spins and no net moment, has a gap that is 0.20 eV wider.", "The electrons with a U may settle in several states, and this is the lowest that a search found in this cell."]}, "run_times": {"this_property": ["Our DFT code, r²SCAN+U single point with density of states (44 atoms, 48 k-points, 336-point k-mesh for the density of states, spin-polarised): 5.2 min on 16 vCPUs (AMD EPYC)."]}}